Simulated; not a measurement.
{"formula": "SrCa2Mg2", "space_group": "P4/mbm", "property": "plasma frequency and Fermi velocity", "method": {"name": "r²SCAN", "program": "The DFT code and BoltzTraP2 26.3.1", "known_error": "In our tests on 28 metals, its plasma frequencies missed the measured ones by 13% in the median and were mostly too high, most of all in the magnets Fe and FeSn, at 1.7 and 2.6 times the measured."}, "notes": ["BoltzTraP2 interpolated the bands from 1053 irreducible k-points. The sums over the Fermi surface are at 300 K, without spin–orbit coupling. The plasma frequency is Drude's, unscreened. All electrons are taken to have one mean free path λ, which isn't calculated. Correlations that make electrons heavier are left out."], "values": {"plasma_frequency_eV": 3.36, "rms_fermi_velocity_1e5_m_per_s": 4.25, "resistivity_times_mean_free_path_1e-16_ohm_m2": 21.2, "lowest_plasma_frequency_eV": 2.98, "highest_plasma_frequency_eV": 4.03, "resistivity_times_mean_free_path_along_best_axis_1e-16_ohm_m2": 15.7, "resistivity_times_mean_free_path_along_worst_axis_1e-16_ohm_m2": 25.8}, "structure": {"cell": {"a": 9.713, "c": 3.738}, "sites": [["Sr", "2a", 0, 0, 0], ["Ca", "4g", 0.1305, 0.6305, 0], ["Mg", "4h", 0.3355, 0.8355, 0.5]], "relaxed_in": "r²SCAN", "starting_structure": "a calculated one from the Alexandria database"}, "ground_state": {"method": "r²SCAN", "program": "dft", "energy_above_hull_meV_per_atom": 68, "magnetic_order": "none"}, "notes_on_the_results": {"notes": ["The plasma frequency is 2.98 eV in the ab plane and 4.03 along c, with a root mean square of 3.36. On their own k-mesh, these sums have 0.84 states per eV and atom at the Fermi level.", "The resistivity times λ is 25.8 × 10⁻¹⁶ Ω m² in the ab plane and 15.7 along c, with a harmonic mean of 21.2.", "The remaining notes are on the crystal's structure and ground state.", "Another structure of this formula, one from Alexandria in space group P2_1/m, lies 14 meV per atom below the crystal."]}, "run_times": {"this_property": ["r²SCAN single point with band energies (10 atoms, 126 k-points, bands at 36 k-points): 20 s on 4 vCPUs (Intel Xeon).", "r²SCAN single point with band energies, 8 runs (10 atoms, 126 k-points): from 6 s (bands at 170 k-points) to 44 s (bands at 1,053 k-points) on 16 vCPUs, summing to 2.5 min.", "BoltzTraP2, band interpolation and Boltzmann transport, 5 runs (10 atoms): from 4 s (9 bands, 36 irreducible k-points) to 17 s (10 bands, 1,053 irreducible k-points) on 4 vCPUs (AMD EPYC), summing to 43 s.", "Together these used 45 vCPU-minutes."]}}